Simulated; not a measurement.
{"formula": "GeSi", "crystal": "ordered SiGe", "space_group": "F-43m", "property": "how much a point defect lowers the lattice thermal conductivity", "of": {"defect": "In on Ge's site", "site": "4a (0, 0, 0)", "charge": 0, "unpaired_electrons": 1, "masses_amu": {"In": 114.8, "Ge": 72.6}, "1e20_per_cm3_as_percent_of_the_atoms": 0.21}, "method": {"programs": "VASP 6.6.1, with our own scripts for the relaxations and force constants", "steps": ["The defect's spin and starting structure were taken from a separate search of ours in VASP, among several structures. By that search's energies in r²SCAN, set against HSE06's band edges, this is its stable charge for Fermi levels from 0 to 0.14 eV above the valence-band top, in a gap of 1.09 eV.", "The aim was to relax it in r²SCAN in supercells of 64 and 216 sites, and in HSE06 and PBEsol in 64, and to take its force constants from moving the nearby atoms by ±0.02 Å, for its scattering of phonons. The runs have a cutoff of 420 eV and one k-point, away from Γ, but for r²SCAN's relaxation in the small supercell, which has 4 symmetric ones."], "sites_in_the_supercells": {"small": 64, "large": 216}}, "no_result": "Relaxed in r²SCAN, in the small supercell with 4 symmetric k-points, its highest filled level lies only 0.03 eV below the lowest empty one of that spin. Its vibrations would then mix those levels, which force constants don't describe.", "structure": {"host": {"cell_in_Å": {"r²SCAN": {"a": 5.553}, "HSE06": {"a": 5.546}, "PBEsol": {"a": 5.56}}, "sites_in_r²SCAN": [["Ge", "4a", 0.0, 0.0, 0.0], ["Si", "4c", 0.25, 0.25, 0.25]], "starting_structure": "a calculated one from the Materials Project"}}, "run_times": ["r²SCAN relaxation in VASP (64 atoms): 340 s on 32 vCPUs (AMD EPYC)."]}